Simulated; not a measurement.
{"formula": "Ba2MgNbO6", "space_group": "Fm-3m", "property": "orbital make-up of the electronic states", "method": {"name": "r²SCAN, with Löwdin's projections of the states", "program": "our DFT code", "known_error": "In our tests on 61 crystals, our DFT code and VASP agreed within 0.05 eV on a centre and 1 point on a share nine times in ten, but another choice of orbitals often changes a share by 10 to 60% of itself, and typically moves a centre by 0.1 eV, or by 0.3 for an early metal's d and 0.7 for a metal's p."}, "notes": ["Our DFT code projects the states on free atoms' orbitals, made orthogonal by Löwdin's method, and our own script averages over energy, so counts and shares are approximate.", "A shell's centre is the mean energy of the middle 80% of its filled states, over all its element's atoms, and its marks are the means around their 10% and 90% points. Its count includes its share of the bonds, so a formally empty shell has one too.", "What a shell has below the lowest energy that is counted, as in the 2s bands of N, O and F, is left out, so its count can be short.", "Energies are from the Fermi level, and states are counted down to −12 eV, or −17 for Ba 5p. A shell may have gaps between its marks, so its centre is a mean and needn't be a level. Weight in a distant band can pull a mark far out, and the centre too.", "Densities of states are of both spins, and are converged to about 5%, except beside narrow peaks and in dips. Those at the Fermi level are averaged over about 0.1 eV, so beside a steep edge they take in its tail.", "The rest of the states lies in shells that aren't named, such as most elements' outer s, or in no orbital, as between the atoms. Most metals' empty p shells aren't projected on, so their neighbours' counts and shares take in part of that weight.", "The empty d shell of Ba is projected on for the shares, and not for the counts.", "The d shell of Ba is wide enough to take in part of the neighbours' states, so its weight at the Fermi level can be too high.", "These states are calculated without spin–orbit coupling, which would split Ba 5p.", "The remaining notes are on the crystal's structure and ground state.", "r²SCAN can give a metal moments that are too large, or that the real one lacks, and can choose the wrong order."], "caution": "The crystal's structure or ground state is in some doubt; see the notes after the results.", "structure": {"cell": {"a": 8.198}, "sites": [["Ba", "8c", 0.25, 0.25, 0.25], ["Mg", "4a", 0, 0, 0], ["Nb", "4b", 0.5, 0.5, 0.5], ["O", "24e", 0.257, 0, 0]], "relaxed_in": "r²SCAN", "starting_structure": "a calculated one from the Alexandria database"}, "values": {"filled_shells": {"Ba 5p": {"electrons_per_atom": 5.9, "centre_eV": -10.19, "lower_mark_eV": -10.5, "upper_mark_eV": -9.0}, "Nb 4d": {"electrons_per_atom": 2.6, "centre_eV": -3.13, "lower_mark_eV": -4.6, "upper_mark_eV": -2.4}, "O 2p": {"electrons_per_atom": 5.1, "centre_eV": -1.69, "lower_mark_eV": -3.6, "upper_mark_eV": -0.4}}, "states_at_the_fermi_level_per_eV_per_atom": 0.46, "mean_states_per_eV_per_atom_in_ranges_from_the_fermi_level": {"−1.5 to 0 eV": 1.08, "−0.3 to 0 eV": 0.75, "0 to 0.3 eV": 0.32, "0 to 1.5 eV": 0.067}, "shares_at_the_fermi_level_percent": {"O 2p": 96, "Ba 5d": 2, "the rest": 2}, "states_at_the_fermi_level_per_eV_per_atom_of_its_element": {"Ba 5d": 0.039, "Nb 4d": 0.017, "O 2p": 0.73}}, "ground_state": {"method": "r²SCAN", "program": "our DFT code", "energy_above_hull_meV_per_atom": 81, "magnetic_order": "ferromagnetic"}, "notes_on_the_results": {"notes": ["Within 1.5 eV of the Fermi level the density of states, per eV and atom and averaged over about 0.1 eV, is highest (1.43) at −0.65 eV. It stays above half of that from −1.83 to −0.12 eV, which reaches beyond those 1.5 eV. Within 1.5 eV of the Fermi level it is lowest (0.000) at the upper end of that range.", "The remaining notes are on the crystal's structure and ground state.", "The crystal's carriers and moments are those of holes in its anions' p bands. A functional without exact exchange spreads such holes too far, and so can a hybrid on the same symmetric structure. A real crystal would probably trap them, on single anions or in bonds between two, and not be a magnetic metal."]}, "run_times": {"this_property": ["Our DFT code, r²SCAN single point with density of states, 2 runs (10 atoms, 8×8×8 k-mesh, 14×14×14 k-mesh for the density of states, spin-polarised): 15 to 18 s each on 16 vCPUs (AMD EPYC).", "Of these, the runs added for the analysis of the shells (methods run: r²SCAN) used 4.0 vCPU-minutes.", "Of these, the runs added for the analysis of the Fermi level (methods run: r²SCAN) used 4.8 vCPU-minutes.", "A calculation may also rest on runs that weren't added for it."]}}